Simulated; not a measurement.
{"formula": "Ba2SrLaSe4", "space_group": "P2/m", "property": "electric field gradients and quadrupole couplings", "method": {"name": "r²SCAN+rVV10", "program": "dft", "known_error": "In our tests on 74 crystals, 83 quadrupole couplings of various elements lay typically 10% from the measured ones, and within 25% four times in five, though small ones can be far off."}, "notes": ["The gradients are for atoms at rest. Vzz is the tensor's principal value of largest size. A coupling is the size of eQVzz/h, for the isotope's tabulated quadrupole moment Q (Stone, IAEA, INDC(NDS)-0833, 2021). A site's number counts its element's sites in the structure's order."], "structure": {"cell": {"a": 7.751, "b": 4.47, "c": 7.855, "beta": 109.19}, "sites": [["Ba", "1a", 0, 0, 0], ["Ba", "1e", 0.5, 0.5, 0], ["Sr", "1f", 0, 0.5, 0.5], ["La", "1g", 0.5, 0, 0.5], ["Se", "2m", 0.2488, 0, 0.7308], ["Se", "2n", 0.2607, 0.5, 0.2708]], "relaxed_in": "r²SCAN+rVV10", "starting_structure": "a calculated one from the Alexandria database"}, "values": {"sites": {"Ba1": {"Vzz_1e21_V_per_m2": -2.83, "asymmetry": 0.21, "isotope": "137Ba", "quadrupole_coupling_size_MHz": 16.2, "highest_NQR_line_MHz": 8.14}, "Ba2": {"Vzz_1e21_V_per_m2": -3.45, "asymmetry": 0.41, "isotope": "137Ba", "quadrupole_coupling_size_MHz": 19.7, "highest_NQR_line_MHz": 10.1}, "Sr": {"Vzz_1e21_V_per_m2": 1.16, "asymmetry": 0.04, "isotope": "87Sr", "quadrupole_coupling_size_MHz": 8.54, "highest_NQR_line_MHz": 1.42}, "La": {"Vzz_1e21_V_per_m2": 1.83, "asymmetry": 0.27, "Vzz_axis": "at 69° to its shortest bond (to Se)", "isotope": "139La", "quadrupole_coupling_size_MHz": 9.1, "highest_NQR_line_MHz": 1.94}, "Se1": {"Vzz_1e21_V_per_m2": 1.01, "asymmetry": 0.14}, "Se2": {"Vzz_1e21_V_per_m2": -1.0, "asymmetry": 0.31}}}, "ground_state": {"method": "r²SCAN+rVV10", "program": "dft", "energy_above_hull_meV_per_atom": 26, "magnetic_order": "none"}, "notes_on_the_results": {"notes": ["At Ba1, Ba2, Sr, Se1 and Se2, a coarser mesh of k-points may change the gradient by up to a quarter, or by 0.04 × 10²¹ V/m² where it is small."]}, "run_times": {"this_property": ["r²SCAN+rVV10 single point with electric field gradients, 2 runs (8 atoms): 21 s (686 k-points) and 45 s (1,458 k-points) on 16 vCPUs (AMD EPYC)."]}}